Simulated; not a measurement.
{"material": "amorphous Y₀.₆Ho₀.₄O₁.₅ on 4H-SiC", "family": "amorphous insulators on GaN and silicon carbide", "design": {"channel": "4H-SiC", "host": "Y", "guest": "Ho", "share": 0.4, "nitrogen": 0}, "what": "band alignment of amorphous Y₀.₆Ho₀.₄O₁.₅ on 4H-SiC(0001)", "method": "The line-up is the mean of 10 stacks in r²SCAN, and the insulator's edges are the median of 6 vibrating cells in dielectric-dependent PBE0. All were quenched with the learned potential PET-MAD. The channel's edges are HSE06's, with spin–orbit coupling. The code is our DFT code, but for the channel's lattice and spin–orbit shift and the permittivity, which are VASP's. The interfaces are abrupt, with no interlayer. A stack has a gap if r²SCAN gives it over 0.3 eV at its one k-point. The others are averaged in, and the barriers are unsound if they are the majority. The optical permittivity is from r²SCAN in VASP.", "check_against_measurements": {"summary": "Barriers for holes were compared with 18 photoemission values from three groups, mostly of simple oxides on GaN. A change of insulator within one group's values was 0.63 eV off, against 1.03 eV for predicting no change, but among the metal oxides alone it was hardly better than predicting no change. Barriers for electrons failed the same check (1.6 eV off, no better than no change), and oxynitrides, the interface's own dipole and the other properties are unchecked.", "properties": {"barrier for holes": {"bar": "missed, with an error in a change of 0.63 eV, where 0.5 was allowed and predicting no change gives 1.03", "least_change_taken_as_resolved": "0.65 eV"}}, "failed": {"barrier for electrons": "an error in a change of 1.63 eV, against a bar of 0.50 and 1.60 for predicting no change"}}, "known_limit": "Against 12 measured cases on GaN and SiC, ten of this method's conduction edges were within about 0.8 eV, as often high as low. MgO's was about 3 eV too low, and that of an oxide of Al and Ti 1.5 eV too high. So a change in the barrier for electrons between insulators was no better than predicting none. Where our DFT code holds a lanthanide's 4f shell in the core, it uses pslibrary's PAW files with an added f projector. That projector was set by agreement with VASP, so a repeat in VASP isn't wholly independent.", "caveats": ["The learned potential treated Ho as Y. DFT has Ho with its 4f shell in the core, so the edges leave out any 4f levels.", "By our own rule, a cell is partly crystallised if its cations' strongest Bragg peak is over half a perfect crystal's. Glassy ones have 0.15 to 0.4 of it, and some lie between.", "The hybrid's gaps of these glasses can miss those of real films by about 2 eV either way. Silica's is 9.9 eV against a measured 8.9 (Afanas'ev and Stesmans, 2000), and MgO's barriers on GaN are 2.3 eV for holes and 0.1 for electrons, against a measured 1.2 and 2.8 (Supardan and colleagues, 2019)."], "percent_of_stacks_with_a_gap": 100.0, "channel_gap_ev": 3.137, "values": {"electron_barrier_ev": -0.126, "hole_barrier_ev": 2.589, "insulator_gap_ev": 5.6, "density_g_cm3": 6.425, "optical_permittivity": 3.815}, "standard_errors_of_sampling": {"electron_barrier_ev": 0.169, "hole_barrier_ev": 0.155, "insulator_gap_ev": 0.09, "density_g_cm3": 0.03, "optical_permittivity": 0.02}, "partly_crystallised_but_counted_with_the_rest": {"stacks": "4 of 10", "cells_of_the_glass": "2 of 6"}, "definitions": "The barrier for holes is the channel's valence edge less the insulator's, and that for electrons is the insulator's conduction edge less the channel's. By our own rule, the glass's valence edge passes over one filled level for every 20 anions, which in oxides usually puts it 0.2 to 0.7 eV under the highest, and with nitrogen can put it further. Its conduction edge passes over up to as many empty levels that are spread over fewer than ten atoms.", "run_times": ["r²SCAN and HSE06 on the channel's crystal in our DFT code (8 atoms): 8 s on 16 vCPUs (Intel Xeon).", "melt, quench and vibrations of the glass with PET-MAD, 6 runs (100 atoms): 1,568 to 2,231 s each on 4 vCPUs (AMD EPYC).", "r²SCAN relaxation of the glass in our DFT code, 6 runs (100 atoms): 233 to 641 s each on 16 vCPUs (Intel Xeon).", "levels of the glass in our DFT code, once with HSE06 and twice with dielectric-dependent PBE0, 6 runs (100 atoms): 333 to 576 s each on 16 vCPUs (Intel Xeon).", "melt and quench of the insulator on the channel with PET-MAD, 10 runs (275 atoms): 631 to 1,515 s each on 16 vCPUs (AMD EPYC, Intel Xeon).", "r²SCAN relaxation of the stack in our DFT code, 10 runs (371 atoms): 283 to 717 s each on 16 vCPUs (Intel Xeon)."]}